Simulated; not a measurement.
{"material": "amorphous SiO₂/largely crystalline HfO₂ with an oxide layer of 50% Ba and 50% Tl", "family": "dipole layers between amorphous silica and largely crystalline hafnia", "design": {"dopant": "Tl", "codopant": "Ba", "share": 50}, "added_cations_1e14_per_cm2": {"Ba": 3.63, "Tl": 3.63}, "method": "Learned potentials made this structure. NEP89 quenched the two films, and PET-MAD relaxed them, and then, with every mass set to 25 u, melted the middle of the stack at 5000 K, held it at 3200 K for 4.5 ps, cooled it to 1400 K in 9 ps and then to 100 K, and relaxed it. r²SCAN at 500 eV (PAW, Γ point, dipole correction) then relaxed it for up to 12 steps, towards 0.12 eV/Å. Atoms tagged 0 stayed where the potentials put them, and those tagged 2 moved as one body. The undoped stacks' and crystalline oxides' values were calculated beforehand in the DFT code, with the same PAW files. A threshold shift is the vacuum step of a blank, which is the same stack with a layer of HfO₂, less this stack's.", "check_against_measurements": "This method missed its check: for six elements, differences between mean shifts were 0.32 V off, where 0.25 was allowed and predicting no change gives 0.44. That supports a large change's direction, and not its size. The other quantities are unchecked. No measured shift was compared for Ba. No measured shift was compared for Tl.", "limits": "There is no silicon channel, gate metal or fixed charge, and the layer was put at the interface by hand. The potentials have no explicit long-range electrostatics. PET-MAD's energies favour large dipoles more than r²SCAN's do, so it probably exaggerates differences between layers. The slab's free faces can set its gap. The melt's height is fixed by an assumed volume for each oxide, which the added thickness mostly repeats.", "note": "This is one small glass. Its step scatters from glass to glass by 0.6 to 1.2 V, depending on the layer, so only the mean of many is a prediction. A state's shares are as the DFT code divides it among the atoms, and another division would give other shares.", "zero_of_the_shifts": "The blank only adds HfO₂ to HfO₂, which should shift nothing, yet its vacuum step lies 0.26 ± 0.05 V from that of the stack with no layer, for an unknown cause. So the zero of these shifts is unsure by about that much, and those from the blank were mostly more negative than the measured ones.", "threshold_shift_of_all_cells_V": {"mean": -1.198, "standard_error": 0.087, "cells": 123, "mean_from_the_stack_with_no_layer": -0.944}, "r2SCAN": {"vacuum_step_hafnia_less_silica_eV": -0.962, "slab_gap_eV": 2.906, "highest_filled_state_shares": {"O": 0.65, "Si": 0.02, "Hf": 0.0, "Tl": 0.3, "Ba": 0.03}, "lowest_empty_state_shares": {"O": 0.35, "Si": 0.01, "Hf": 0.02, "Tl": 0.54, "Ba": 0.09}, "threshold_shift_V": -0.39, "largest_force_left_eV_per_angstrom": 0.305, "dopants": {"Ba": {"effective_coordination_number": 3.88, "oxygen_bond_angstrom": 2.598, "share_of_its_oxygens_on_Si": 0.15, "share_of_its_oxygens_on_Hf": 0.77}, "Tl": {"effective_coordination_number": 2.44, "oxygen_bond_angstrom": 2.409, "share_of_its_oxygens_on_Si": 0.2, "share_of_its_oxygens_on_Hf": 0.7}}, "Si_O_Si_bridges": 48, "oxygens_on_one_Si": 1, "O_O_bonds": 0}, "structure_from_the_learned_potentials": {"cell_angstrom": [10.5, 10.5, 29.0], "elements": "O O O O Si O O Si O Si O Si O O O O O Si Si O O Si Si Si O Si O O O Si O O O Si Si O O O Si O Si O O Si O Si O O Si O O O O O Si O O O O O O Si O Si Si O O O Si O O Si O O Hf O O O O O Hf O Hf Hf O O O Hf Hf O Hf Hf O O Hf Hf O O O O O O O O O Hf O O Hf Hf O O O O O O O Hf O O O Hf Hf Hf O Hf Hf O O O Hf O O O Hf O O O Hf O Hf O Hf O Tl Ba Ba O Ba Tl Ba O O O Tl O Tl O", "tags": "11101010110011101010101001111111010100000111000000000001100111001111000111221212221211212222211111112212122121221211212111211122221221122111212211111111111111", "positions_angstrom": [[2.45, 5.862, 11.368], [7.744, 8.294, 9.562], [9.852, 2.223, 12.015], [5.884, 2.443, 5.369], [0.761, 1.689, 11.407], [0.564, 1.267, 5.284], [7.225, 2.012, 11.833], [8.22, 1.629, 8.169], [8.766, 6.012, 9.225], [3.639, 5.37, 10.361], [4.979, 0.571, 7.135], [3.121, 4.092, 7.552], [6.599, 9.938, 11.454], [0.486, 9.378, 9.606], [0.983, 8.06, 11.826], [8.508, 2.124, 5.13], [9.143, 9.406, 11.529], [9.2, 8.319, 5.747], [1.443, 8.309, 8.855], [8.0, 7.351, 5.141], [5.682, 1.05, 9.623], [5.835, 0.018, 8.388], [7.692, 8.69, 11.175], [1.862, 1.843, 8.647], [3.276, 1.653, 5.501], [4.331, 7.833, 8.926], [8.325, 1.761, 9.746], [3.127, 4.96, 8.902], [10.226, 5.824, 11.504], [1.047, 6.624, 11.062], [9.74, 3.698, 9.994], [0.998, 6.86, 9.456], [7.012, 6.582, 7.418], [9.172, 5.105, 10.477], [3.934, 6.487, 6.039], [2.961, 8.568, 9.376], [9.583, 1.3, 7.366], [5.411, 6.386, 5.345], [4.66, 1.943, 6.319], [0.157, 7.94, 5.097], [6.974, 6.236, 5.816], [0.899, 0.15, 11.953], [3.215, 1.952, 9.578], [8.611, 2.776, 11.014], [1.915, 0.639, 7.555], [9.534, 1.0, 5.763], [1.792, 3.168, 7.684], [2.84, 7.321, 5.18], [8.152, 7.243, 8.378], [7.395, 0.229, 7.981], [2.162, 9.77, 5.294], [4.149, 7.168, 7.481], [7.429, 4.682, 5.498], [3.195, 5.057, 6.264], [1.643, 8.293, 5.677], [4.698, 1.498, 11.847], [4.64, 6.648, 10.053], [9.048, 9.944, 5.496], [7.467, 2.858, 7.411], [7.452, 7.463, 12.126], [2.15, 2.443, 11.897], [6.164, 0.977, 11.155], [4.41, 3.12, 7.408], [1.981, 0.748, 5.91], [3.585, 2.448, 11.077], [0.743, 1.622, 9.782], [5.408, 9.018, 8.779], [0.424, 2.207, 16.325], [7.337, 3.072, 5.803], [9.196, 7.953, 7.35], [1.437, 8.235, 7.274], [0.213, 9.376, 11.217], [9.424, 0.83, 18.151], [9.163, 8.742, 18.141], [2.219, 0.481, 23.475], [0.467, 6.879, 23.899], [7.058, 4.137, 14.833], [2.222, 9.727, 21.89], [7.457, 0.538, 19.736], [5.72, 9.735, 21.887], [9.218, 0.482, 23.473], [5.72, 7.208, 22.088], [9.285, 10.032, 19.783], [5.719, 0.484, 23.471], [1.91, 6.312, 18.892], [7.257, 6.678, 16.711], [5.719, 1.958, 22.081], [7.488, 1.746, 18.032], [7.47, 8.321, 22.371], [7.47, 4.439, 23.844], [5.719, 5.734, 23.476], [0.471, 3.067, 22.373], [3.97, 4.438, 23.847], [0.478, 3.655, 20.03], [7.651, 7.344, 18.511], [0.529, 2.139, 18.319], [0.503, 0.746, 20.043], [2.331, 3.455, 18.125], [7.233, 5.704, 19.623], [5.851, 3.204, 18.159], [0.469, 4.437, 23.844], [9.22, 7.203, 22.078], [0.427, 8.63, 20.176], [7.472, 6.881, 23.898], [7.536, 8.569, 20.259], [7.47, 3.071, 22.37], [2.219, 7.2, 22.085], [7.988, 4.363, 11.387], [3.968, 8.319, 22.375], [9.037, 4.52, 19.731], [7.47, 9.689, 23.846], [0.468, 9.687, 23.841], [7.491, 3.24, 20.29], [2.219, 1.95, 22.083], [9.535, 6.169, 18.682], [3.913, 8.54, 20.24], [3.967, 6.88, 23.903], [5.765, 4.328, 19.818], [9.22, 1.953, 22.083], [4.327, 5.602, 19.127], [3.981, 3.27, 20.222], [2.413, 4.578, 19.712], [3.969, 3.07, 22.372], [3.742, 7.454, 18.456], [5.73, 8.312, 18.388], [2.195, 10.091, 19.778], [2.219, 5.73, 23.476], [5.719, 4.486, 21.889], [3.969, 1.63, 23.899], [3.971, 9.688, 23.848], [4.008, 1.894, 18.124], [7.468, 1.632, 23.896], [9.217, 9.731, 21.888], [2.181, 0.918, 18.137], [5.708, 9.906, 19.716], [9.22, 4.48, 21.887], [0.469, 1.628, 23.902], [3.98, 7.226, 16.519], [0.451, 7.591, 18.19], [2.182, 8.79, 18.185], [9.219, 5.733, 23.47], [8.998, 3.377, 18.112], [0.47, 8.316, 22.37], [2.222, 4.479, 21.892], [5.915, 8.627, 15.782], [9.796, 10.492, 15.733], [9.108, 4.942, 15.738], [5.632, 0.606, 17.983], [6.081, 1.926, 14.414], [6.19, 5.644, 12.75], [5.216, 4.962, 16.204], [0.384, 7.389, 16.263], [4.059, 2.292, 16.187], [4.2, 3.984, 11.042], [2.22, 7.316, 14.769], [7.675, 1.198, 16.184], [2.126, 3.382, 15.346], [3.998, 0.558, 19.89]]}, "structure_after_r2SCAN": {"cell_angstrom": [10.5, 10.5, 29.0], "elements": "O O O O Si O O Si O Si O Si O O O O O Si Si O O Si Si Si O Si O O O Si O O O Si Si O O O Si O Si O O Si O Si O O Si O O O O O Si O O O O O O Si O Si Si O O O Si O O Si O O Hf O O O O O Hf O Hf Hf O O O Hf Hf O Hf Hf O O Hf Hf O O O O O O O O O Hf O O Hf Hf O O O O O O O Hf O O O Hf Hf Hf O Hf Hf O O O Hf O O O Hf O O O Hf O Hf O Hf O Tl Ba Ba O Ba Tl Ba O O O Tl O Tl O", "tags": "11101010110011101010101001111111010100000111000000000001100111001111000111221212221211212222211111112212122121221211212111211122221221122111212211111111111111", "positions_angstrom": [[2.46, 5.916, 11.339], [7.735, 8.281, 9.573], [9.854, 2.226, 12.023], [5.884, 2.443, 5.369], [0.772, 1.737, 11.38], [0.564, 1.267, 5.284], [7.236, 2.01, 11.809], [8.22, 1.629, 8.169], [8.77, 6.016, 9.227], [3.65, 5.384, 10.353], [4.979, 0.571, 7.135], [3.121, 4.092, 7.552], [6.587, 9.922, 11.45], [0.542, 9.431, 9.56], [0.918, 8.103, 11.808], [8.508, 2.124, 5.13], [9.174, 9.639, 11.36], [9.2, 8.319, 5.747], [1.467, 8.321, 8.848], [8.0, 7.351, 5.141], [5.687, 1.03, 9.64], [5.835, 0.018, 8.388], [7.782, 8.797, 11.149], [1.862, 1.843, 8.647], [3.276, 1.653, 5.501], [4.342, 7.841, 8.911], [8.344, 1.784, 9.733], [3.113, 4.951, 8.907], [10.24, 5.828, 11.504], [1.045, 6.657, 11.057], [9.78, 3.707, 10.005], [0.979, 6.893, 9.453], [7.012, 6.582, 7.418], [9.186, 5.105, 10.475], [3.934, 6.487, 6.039], [2.98, 8.574, 9.379], [9.583, 1.3, 7.366], [5.411, 6.386, 5.345], [4.66, 1.943, 6.319], [0.157, 7.94, 5.097], [6.974, 6.236, 5.816], [0.969, 0.2, 11.907], [3.212, 1.938, 9.578], [8.615, 2.789, 11.001], [1.915, 0.639, 7.555], [9.534, 1.0, 5.763], [1.792, 3.168, 7.684], [2.84, 7.321, 5.18], [8.152, 7.243, 8.378], [7.395, 0.229, 7.981], [2.162, 9.77, 5.294], [4.149, 7.168, 7.481], [7.429, 4.682, 5.498], [3.195, 5.057, 6.264], [1.643, 8.293, 5.677], [4.687, 1.523, 11.849], [4.657, 6.644, 9.995], [9.048, 9.944, 5.496], [7.467, 2.858, 7.411], [7.801, 7.618, 12.216], [2.138, 2.513, 11.87], [6.143, 0.971, 11.186], [4.41, 3.12, 7.408], [1.981, 0.748, 5.91], [3.58, 2.464, 11.066], [0.727, 1.647, 9.762], [5.426, 9.012, 8.753], [0.58, 3.564, 15.816], [7.337, 3.072, 5.803], [9.196, 7.953, 7.35], [1.437, 8.235, 7.274], [0.25, 9.455, 11.158], [9.563, 2.297, 17.661], [9.309, 10.209, 17.611], [2.373, 1.95, 22.949], [0.621, 8.349, 23.373], [7.084, 5.388, 14.474], [2.376, 11.197, 21.365], [7.6, 1.996, 19.231], [5.874, 11.204, 21.362], [9.372, 1.951, 22.947], [5.874, 8.677, 21.562], [9.426, 11.494, 19.264], [5.873, 1.954, 22.946], [2.06, 7.772, 18.363], [7.375, 8.132, 16.183], [5.873, 3.427, 21.556], [7.649, 3.218, 17.542], [7.624, 9.791, 21.845], [7.624, 5.908, 23.318], [5.873, 7.203, 22.95], [0.625, 4.536, 21.847], [4.124, 5.908, 23.322], [0.623, 5.119, 19.511], [7.804, 8.804, 17.986], [0.672, 3.588, 17.795], [0.646, 2.202, 19.538], [2.462, 4.936, 17.592], [7.384, 7.163, 19.077], [6.0, 4.671, 17.65], [0.623, 5.906, 23.318], [9.374, 8.672, 21.552], [0.58, 10.085, 19.647], [7.626, 8.351, 23.372], [7.69, 10.017, 19.732], [7.624, 4.541, 21.844], [2.373, 8.669, 21.559], [7.984, 4.363, 11.354], [4.122, 9.789, 21.849], [9.191, 5.979, 19.181], [7.624, 11.159, 23.32], [0.622, 11.156, 23.316], [7.646, 4.706, 19.759], [2.373, 3.42, 21.558], [9.68, 7.638, 18.144], [4.072, 9.989, 19.723], [4.121, 8.349, 23.377], [5.922, 5.796, 19.299], [9.374, 3.422, 21.558], [4.471, 7.055, 18.601], [4.129, 4.729, 19.69], [2.553, 6.039, 19.18], [4.123, 4.54, 21.847], [3.885, 8.908, 17.955], [5.88, 9.771, 17.861], [2.335, 11.546, 19.261], [2.373, 7.2, 22.951], [5.873, 5.955, 21.364], [4.123, 3.1, 23.373], [4.125, 11.158, 23.322], [4.145, 3.352, 17.674], [7.622, 3.101, 23.371], [9.371, 11.2, 21.362], [2.334, 2.381, 17.658], [5.854, 11.365, 19.19], [9.374, 5.949, 21.361], [0.623, 3.098, 23.376], [4.14, 8.643, 16.022], [0.599, 9.054, 17.674], [2.344, 10.254, 17.654], [9.373, 7.202, 22.945], [9.149, 4.848, 17.566], [0.624, 9.786, 21.844], [2.376, 5.948, 21.366], [6.06, 9.983, 15.266], [9.891, 11.864, 15.227], [9.128, 6.539, 15.034], [5.764, 2.081, 17.492], [6.049, 3.08, 14.109], [6.122, 6.123, 12.462], [5.227, 6.34, 15.773], [0.532, 8.944, 15.742], [4.146, 3.722, 15.727], [4.202, 3.991, 11.031], [2.456, 9.458, 14.426], [7.8, 2.572, 15.729], [2.2, 4.787, 14.807], [4.143, 2.01, 19.407]]}, "run_times": ["melt and quench of 2 cells with the learned potential PET-MAD, 64 runs (158 atoms): 1,939 to 5,186 s each on 4 vCPUs (AMD EPYC, Intel Xeon).", "r²SCAN relaxation, 123 runs (158 atoms): 122 to 1,612 s each on 16 vCPUs (AMD EPYC, Intel Xeon).", "HSE06 single point, 4 runs (158 atoms): 371 to 1,193 s each on 16 vCPUs (AMD EPYC, Intel Xeon)."]}